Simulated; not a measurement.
{"formula": "Hf3ZrS8", "space_group": "R-3m", "property": "relaxed structure and formation energy", "method": {"name": "r²SCAN+rVV10", "program": "dft", "known_error": "On layered crystals in our tests, it missed measured formation enthalpies by 0.08 eV per atom and volumes by 1.9% on average. Its competing phases and elements may have used any of our builds. Put on one zero, their energies agreed within 0.13 meV per atom in nine of ten, but about one magnetic run in fifty ended in another state."}, "notes": ["A learned potential took the relaxation's first steps, and DFT finished it. No distortion of lower symmetry was looked for, except any that an order of spins or orbitals brings, so the crystal may be unstable against one.", "The values with spin–orbit coupling rest on a further run, with no atom moved. All the others leave it out.", "The hull is built from a list of measured and predicted phases of these elements, in the same method. Most of those were relaxed by a learned potential and then loosely by DFT, which in a few left the potential's cell as it was.", "In our tests the cohesive energies of 22 transition metals missed by 0.4 eV per atom on average, and a compound carries its elements' errors in proportion.", "A label such as S1 counts that element's sites, in the structure's order.", "The formation energy is relative to hcp Hf, ω-Zr (lower in r²SCAN+rVV10 than its usual form) and orthorhombic S₈.", "Our list of phases has no other structure of this formula, so none was compared.", "The gap in r²SCAN+rVV10 is typically 20 to 30% too narrow, by our tests."], "values": {"formation_energy_eV_per_atom": -1.796, "energy_above_hull_meV_per_atom": 8, "cohesive_energy_eV_per_atom": 6.02, "band_gap_eV": 1.19, "gap_is_direct": false, "least_direct_gap_eV": 1.24, "density_g_per_cm3": 5.31, "volume_Å3_per_atom": 23.02, "magnetic_order": "none", "formation_energy_with_spin_orbit_eV_per_atom": -1.794, "band_gap_with_spin_orbit_eV": 1.18, "least_direct_gap_with_spin_orbit_eV": 1.2, "dimensions_of_bonding": 2, "is_polar": false, "nearest_neighbours_Å": {"Hf–S": 2.54, "Zr–S": 2.56}, "neighbours": {"Hf": "6 S (4 at 2.54 and 2 at 2.55 Å) [HfS₆ octahedron]", "Zr": "6 S at 2.56 Å [ZrS₆ octahedron]", "S1": "3 Hf at 2.55 Å", "S2": "2 Hf at 2.54 Å and 1 Zr at 2.56 Å"}, "shortest_distances_of_other_pairs_Å": {"Hf–Hf": 3.64, "Hf–Zr": 3.64}, "lowest_mixture_of_other_formulas": [{"formula": "HfS2", "space_group": "P-3m1", "share_of_atoms": 0.75, "formation_energy_eV_per_atom": -1.806, "structure_is_from": "the Materials Project"}, {"formula": "ZrS2", "space_group": "P-3m1", "share_of_atoms": 0.25, "formation_energy_eV_per_atom": -1.796, "structure_is_from": "the Materials Project"}], "energy_above_that_mixture_meV_per_atom": 8}, "structure": {"cell": {"a": 7.289, "c": 18.011}, "sites": [["Hf", "9d", 0.5, 0, 0.5], ["Zr", "3b", 0, 0, 0.5], ["S", "6c", 0, 0, 0.2463], ["S", "18h", 0.1653, 0.8347, 0.0868]], "relaxed_in": "r²SCAN+rVV10", "before_relaxation": {"source": "a calculated one from the Alexandria database", "space_group": "R-3m", "cell": {"a": 7.316, "c": 20.468}, "sites": [["Hf", "9d", 0.5, 0, 0.5], ["Zr", "3b", 0, 0, 0.5], ["S", "6c", 0, 0, 0.2371], ["S", "18h", 0.165, 0.835, 0.0958]]}}, "notes_on_the_results": {"notes": ["Through its 6 S, Hf shares edges with 4 Hf and 2 Zr. Through its 6 S, Zr shares edges with 6 Hf.", "The strongest bonds, judged by their lengths, form layers, and the shortest contact between those is S–S at 3.76 Å.", "The relaxed crystal is itself among the listed phases, one from Alexandria.", "No moments survive from a start with parallel spins.", "The band gap is indirect, from a point near k = (0.13, 0.13, 0) to Γ. At their nearest, the two edges' k-points lie 0.22 Å⁻¹ apart. The least direct gap lies at Γ. Here k is in the reciprocal axes of the conventional cell."]}, "run_times": {"relaxation_and_ground_state": ["The learned potential PET-MAD, first guess at the structure, which DFT may not use (12 atoms): 16 s on 4 vCPUs (AMD EPYC).", "r²SCAN+rVV10 single point, 2 runs (12 atoms): 8 s (3×3×3 k-mesh) and 15 s (50 k-points, spin-polarised) on 4 vCPUs (AMD EPYC).", "r²SCAN+rVV10 relaxation (12 atoms, 50 k-points, 7 steps): 23 s on 4 vCPUs (AMD EPYC).", "r²SCAN+rVV10 relaxation (12 atoms, 5×5×5 k-mesh, 2 steps): 7 s on 16 vCPUs (AMD EPYC).", "r²SCAN+rVV10 single point with band energies, 2 runs (12 atoms, 50 k-points): 13 s (bands at 11 k-points) and 18 s (bands at 33 k-points) on 4 vCPUs (AMD EPYC).", "r²SCAN+rVV10+SOC single point with band energies (12 atoms, 3×3×3 k-mesh, bands at 9 k-points): 6 s on 16 vCPUs (AMD EPYC).", "Together these used 9.7 vCPU-minutes."]}}